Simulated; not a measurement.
{"step": "IrF5* + AlH3F* → IrHF5* + AlH2F*", "face": "IrAl(110)", "about": "Part of a network of reactions for the thermal atomic layer deposition of IrAl on itself. The slab was cut from the crystal at rev-vdW-DF2's lattice (a = 3.006 Å), and is 6.5 Å thick, with its lowest 50% of atoms held and Al and Ir outermost. In rev-vdW-DF2 it had the lowest surface energy, by only 1 to 3%, of 8 endings of 5 low-index faces that aren't polar, each in its smallest cell, at chemical potentials midway between those of the film's equilibria with its two neighbouring solids. In rev-vdW-DF2's tests of this slab with Cl, CO and an adatom, a finer k-mesh than the energies' moved an energy of adsorption by up to 0.04 eV (2.2%), a wider cell (where the site was the same) by 0.02 eV (1.0%), and more held layers by 0.08 eV (4.1%), where the percentages are of those energies' mean size.", "method": "Plane-wave PAW DFT in our DFT code. rev-vdW-DF2 made the structures and vibrations, from starts that learned potentials proposed, and r²SCAN+rVV10, optB88-vdW and RPBE are single points on those structures. optB88-vdW is close kin to rev-vdW-DF2, so their agreement shows little, and RPBE has no dispersion, so it binds large fragments too weakly. A star marks what is adsorbed. Each fragment is alone in its cell on a clean face, where a film that grows is crowded and rough. Energies are electronic, with no zero-point energy unless they say so. The slab is Al32Ir32, with its lowest 32 atoms held, in a cell of 1.02 nm² by 25 Å, with a dipole correction. Its k-mesh is 2×2 shifted for structures and 3×3 for energies, which are extrapolated from a Gaussian smearing of 0.2 eV. Each energy had a search for lower electronic states. rev-vdW-DF2's also tested for a magnet, and the other methods have spin only where it found one. Wavenumbers are with the slab held still, so by the reduced mass the stretch of a bond to one of its atoms is too low, by up to about half where that atom is much the lighter. Reactants and products are each at their lowest found, and apart, from runs that aren't among those timed here. Atoms count as bonded within 1.22 times the sum of their covalent radii plus 0.1 Å, and hollows of different stacking aren't told apart.", "search": "The learned potential PET-MAD began 18 scans and 40 guesses with the bonds half made, and refined the lowest, which it also tried at 24 other places. Another learned potential climbed from 32 copies of the lowest tops. DFT tried 2 of the lowest paths, and a lower one may exist. Moves between sites and conformers are taken to be faster than the step. One calculator jumped between all these structures, which is the likely cause of any warning on its trajectory's energy.", "known_errors": ["Against 15 barriers of small molecules on Ru, Rh, Ir and NiAl, derived from measurements (three are those of functionals that match molecular beams, one of them RPBE), the mean absolute error was 0.41 eV (46% of the mean size) in rev-vdW-DF2, 0.50 (55%) in r²SCAN+rVV10, 0.35 (39%) in optB88-vdW and 0.16 (18%) in RPBE. On average rev-vdW-DF2 put the 7 from the gas 0.56 eV (77%) too low, the 5 splittings on the surface 0.29 eV (31%) too low and the 3 recombinations 0.28 eV (22%) too high. In rev-vdW-DF2, 29 differences between them of over 0.2 eV (0.87 on average) were 58% off, and 86% had the right sign. So rev-vdW-DF2 missed our pass mark (0.2 eV and 25%, with differences under 50% off and 85% right in sign). RPBE met it. Trends between faces are barely tested. No measured case had a halogen, a precursor or a large ligand, or was on Mo or a silicide.", "In all 26 whole reactions that were checked against tabulated enthalpies (of metal halides, carbonyls and RuO₄), all four methods put the way from the gaseous precursor to the film too far uphill, by a mean 1.6 to 1.9 eV a molecule (47% to 57% of the mean size). Their spread doesn't show this error, and how it's shared among the steps is unknown.", "A random 162 steps were searched again on PET-MAD alone, about three times as hard and from another seed. In rev-vdW-DF2 its top was over 0.1 eV lower (about 14% of a typical barrier) in 24, and that much higher in 11. Only 10 of the lower ones were converged saddles that lead to the products, and those were at most 0.5 eV lower.", "As a test of the program alone, VASP made r²SCAN+rVV10 single points on the same structures for 1099 steps of smaller fragments without spin. Its barriers differed from our DFT code's by a mean 0.004 eV (0.6% of their mean size), and by at most 0.03."], "outcome": "On the lowest proposed path DFT couldn't converge this step's saddle, so the barrier is only an estimate, which may be too high or too low. The top is no stationary point: DFT relaxed it with its reacting coordinates held where PET-MAD's path was highest, and with springs on any other bond within the adsorbate that was about to part. ", "reaction_energy_eV": {"rev-vdW-DF2": 0.55, "r²SCAN+rVV10": 0.45, "optB88-vdW": 0.64, "RPBE": 0.42, "range": "0.22 eV, 43% of their mean size (0.19 eV without RPBE)", "signs": "agree"}, "in_rev-vdW-DF2": {"apart": {"IrF5*": "Ir to 1 Ir; F to 1 Al (×4)", "AlH3F*": "Al to 2 Al and 2 Ir; F to 1 Al; H to 1 Ir (×2)", "AlH2F*": "Al to 2 Al and 2 Ir; H to 1 Ir (×2)", "IrHF5*": "Ir to 1 Ir; F to 1 Al (×4); H to 2 Al and 1 Ir"}, "at_the_top": {"bonds_to_the_slab_Å": {"Ir1–Ir(s)": [2.7], "F3–Al(s)": [1.89], "F4–Al(s)": [1.87], "F5–Al(s)": [1.85], "F6–Al(s)": [1.87], "Al7–Ir(s)": [2.51, 2.63], "Al7–Al(s)": [2.76, 3.13], "F8–Al(s)": [1.9], "H10–Ir(s)": [1.65], "H11–Ir(s)": [1.64], "H11–Al(s)": [1.95]}, "own_bonds_Å": {"Ir1–F2": 1.95, "Ir1–F3": 2.13, "Ir1–F4": 2.09, "Ir1–F5": 2.06, "Ir1–F6": 2.07, "Al7–F8": 1.82, "Al7–H9": 1.57, "Al7–H10": 1.9, "Ir1–H11": 1.69}, "bader_charge_e": -2.1, "bader_charges_e": {"Ir1": 1.45, "F2": -0.57, "F3": -0.75, "F4": -0.76, "F5": -0.74, "F6": -0.75, "Al7": 2.2, "F8": -0.94}, "work_function_eV": {"clean": 5.22, "with_it": 6.63}, "d_band_centre_of_the_bonded_atoms_when_clean_eV": -1.69, "largest_move_of_a_slab_atom_Å": 0.67, "wavenumbers_cm-1": "542i 62 75 127 134 137 143 144 145 181 189 196 236 265 293 294 321 322 361 375 385 388 405 413 465 503 557 573 947 1443 1899 1933 2072", "structure_Å": "Ir1 0.00 0.00 2.29; F2 0.22 0.06 4.22; F3 -2.12 -0.17 2.36; F4 0.53 -2.02 2.26; F5 2.05 0.22 2.15; F6 -0.49 2.00 2.08; Al7 -2.34 -3.71 1.90; F8 -0.96 -4.90 1.97; H9 -2.86 -3.28 3.32; H10 -3.53 -5.14 1.53; H11 -0.90 -0.09 0.86; Ir(s) 0.14 -0.12 -0.41; Al(s) -2.83 -0.15 0.61; Al(s) 0.84 -2.51 0.48; Al(s) 2.61 -0.06 0.41; Al(s) -0.86 2.37 0.28; Al(s) -4.40 -2.45 -0.10; Al(s) -0.74 -5.03 0.09; Ir(s) -1.77 -2.51 -0.23; Ir(s) -3.51 -4.94 -0.10"}}, "doubts": ["Some of these results are doubtful; see the notes after them."], "notes_on_the_results": {"doubts": ["AlH2F* is 1.47 eV higher in rev-vdW-DF2 in the lowest pose found with no bond past the usual limit."]}, "run_times": ["a search for a fragment's poses with the learned potential PET-MAD (70 atoms): 425 s on 16 vCPUs (Intel Xeon).", "a search for a step's saddles with the learned potential PET-MAD (75 atoms): 1,243 s on 16 vCPUs (AMD EPYC).", "rev-vdW-DF2 search for a saddle and its ends in our DFT code, with the learned potential PET-MAD choosing the steps, 3 runs (75 atoms): 390 to 1,566 s each on 16 vCPUs (Intel Xeon).", "rev-vdW-DF2 relaxation of a slab in our DFT code (64 atoms): 18 s on 16 vCPUs (AMD EPYC).", "rev-vdW-DF2 single point on a slab in our DFT code, with a search for lower electronic states, 3 runs (64 to 75 atoms): 13 to 284 s each on 16 vCPUs (AMD EPYC, Intel Xeon).", "r²SCAN+rVV10 single point on a slab in our DFT code, with a search for lower electronic states, 2 runs (64 to 75 atoms): 79 to 158 s each on 16 vCPUs (AMD EPYC, Intel Xeon).", "optB88-vdW single point on a slab in our DFT code, with a search for lower electronic states, 2 runs (64 to 75 atoms): 30 to 44 s each on 16 vCPUs (AMD EPYC).", "RPBE single point on a slab in our DFT code, with a search for lower electronic states, 2 runs (64 to 75 atoms): 19 to 169 s each on 16 vCPUs (AMD EPYC, Intel Xeon).", "searches for saddles and their ends with a learned potential, and not DFT (75 atoms): 26 s on one shared H100.", "rev-vdW-DF2 force constants of an adsorbate by finite differences in our DFT code, 2 runs (75 atoms): 407 to 489 s each on 16 vCPUs (Intel Xeon)."]}